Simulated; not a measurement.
{"material": "amorphous Hf₀.₉Ca₀.₁O₁.₉ on InAlAs₂", "family": "amorphous insulators on silicon, germanium and other cubic channels", "design": {"channel": "InAlAs2", "host": "Hf", "guest": "Ca", "share": 0.1, "nitrogen": 0}, "what": "one periodic stack of amorphous Hf₀.₉Ca₀.₁O₁.₉ and InAlAs₂(001), with two interfaces", "formula": "Al24Ca5Hf43In24As40O103", "method": "A stack is periodic, with two abrupt interfaces on InAlAs₂(001), and has no native oxide, interlayer, hydrogen or fixed charge. Both of the channel's faces end in Al and In. The insulator has just enough extra anions to take the electrons of the faces' cut bonds. The channel is an unstrained, ordered cell of eight atoms, and not a random alloy. The insulator was melted and quenched between the faces by the learned potential PET-MAD, with every mass set to 25 u, under restraints that keep the channel whole, its back bonds free of anions, the anions apart and the film unpolarised. Then r²SCAN relaxed it for up to about eight steps at one k-point, with the channel's inner planes held, and lined up the two sides by the potentials at their atoms. The insulator's edges are medians over 6 cells of the glass alone, which PET-MAD quenched and r²SCAN relaxed. They are from PBE0 with 1/ε∞ of exact exchange, in one snapshot of PET-MAD's zero-point and 300 K vibrations. The channel's edges are HSE06's at r²SCAN's lattice, with the valence edge raised as spin–orbit coupling raises r²SCAN's. The code is our DFT code, but for the channel's lattice and spin–orbit shift and the glass's ε∞, which are VASP's.", "check_against_measurements": {"summary": "This method failed its check, against internal photoemission from one group on 12 channels and photoemission from seven groups on silicon. Between channels, a change in the insulator's conduction edge over the channel's valence edge was 0.68 eV off (root mean square), where 0.5 was allowed and predicting no change gives 0.70. A change of insulator was 0.69 eV off for electrons, against 0.64, and 0.87 for holes, against 0.92. Without silica, both were about twice as far off as predicting no change. Against internal photoemission, the conduction edges of insulators other than silica lay 0.5 eV too low on silicon, on average, and 0.5 eV too high on germanium. Barriers for holes were 0.7 eV too high on average, and Al₂O₃'s and HfO₂'s on silicon 0.9 to 2.3 eV too high. Nine of the alloy channels weren't compared, SiGe among them. The channel's gap, which the barrier for electrons subtracts, is unchecked, as are the density, the permittivity and the bonds.", "properties": {}}, "caveats": ["The potential feels no long-range field, and it sets where the ions near the interface end up, and so the interface's dipole. Melting eight pairs again in r²SCAN moved their mean barriers by up to 0.7 eV, and the standard errors leave that out.", "A stack has a gap if r²SCAN gives it over 0.3 eV at its one k-point. The others are averaged in, and the mean is unsound if they are the majority.", "By our own rule, a cell is partly crystallised if its cations' strongest Bragg peak is over half a perfect crystal's. Glassy ones have 0.15 to 0.4 of it, and some lie between.", "The hybrid's gaps of these glasses can miss those of real films by about 2 eV either way. Silica's is 9.9 eV against a measured 8.9 (Afanas'ev and Stesmans, 2000)."], "this_stack": {"electron_barrier_ev": 2.056, "hole_barrier_ev": 2.82, "r2scan_gap_at_one_k_point_ev": 1.86}, "mean_of_all_stacks": {"electron_barrier_ev": 2.004, "hole_barrier_ev": 2.871, "percent_with_a_gap": 100.0}, "partly_crystallised": false, "strongest_bragg_peak_of_the_cations": 0.181, "mean_atom_of_the_channel_faces": {"bonds_to_insulator_anions": 2.312, "bonds_to_insulator_cations": 0.125, "bonds_along_the_face": 0.0, "share_with_under_four_bonds": 0.0}, "largest_force_left_ev_angstrom": 0.109, "quench_ps": 14.1, "structure_from_learned_potential": {"lattice_angstrom": [[11.771, 0.0, 0.0], [0.0, 11.771, 0.0], [0.0, 0.0, 30.64]], "sites_fractional": [["Al", 0.0082, 0.9643, 0.4882], ["In", 0.2428, 0.2136, 0.4782], ["Al", 0.0337, 0.4925, 0.499], ["In", 0.2693, 0.7754, 0.4818], ["Al", 0.5057, 0.9831, 0.5021], ["In", 0.709, 0.2101, 0.4768], ["Al", 0.5599, 0.5297, 0.48], ["In", 0.7713, 0.7528, 0.4601], ["As", 0.1208, 0.3707, 0.4391], ["As", 0.4066, 0.1141, 0.4371], ["As", 0.1222, 0.8738, 0.4288], ["As", 0.4007, 0.6283, 0.4393], ["As", 0.6175, 0.3729, 0.4294], ["As", 0.8885, 0.1157, 0.4389], ["As", 0.6059, 0.879, 0.4336], ["As", 0.9111, 0.6132, 0.4273], ["Al", 0.9972, 0.2486, 0.3876], ["In", 0.2584, 0.0064, 0.3846], ["Al", 0.0034, 0.7506, 0.3819], ["In", 0.2552, 0.5014, 0.3885], ["Al", 0.4969, 0.2489, 0.3842], ["In", 0.7488, 0.0002, 0.3857], ["Al", 0.5028, 0.7516, 0.3846], ["In", 0.7576, 0.5042, 0.3835], ["As", 0.1142, 0.125, 0.3362], ["As", 0.3858, 0.375, 0.3362], ["As", 0.1142, 0.625, 0.3362], ["As", 0.3858, 0.875, 0.3362], ["As", 0.6142, 0.125, 0.3362], ["As", 0.8858, 0.375, 0.3362], ["As", 0.6142, 0.625, 0.3362], ["As", 0.8858, 0.875, 0.3362], ["Al", 0.0, 0.0, 0.2881], ["In", 0.25, 0.25, 0.2881], ["Al", 0.0, 0.5, 0.2881], ["In", 0.25, 0.75, 0.2881], ["Al", 0.5, 0.0, 0.2881], ["In", 0.75, 0.25, 0.2881], ["Al", 0.5, 0.5, 0.2881], ["In", 0.75, 0.75, 0.2881], ["As", 0.1142, 0.375, 0.2401], ["As", 0.3858, 0.125, 0.2401], ["As", 0.1142, 0.875, 0.2401], ["As", 0.3858, 0.625, 0.2401], ["As", 0.6142, 0.375, 0.2401], ["As", 0.8858, 0.125, 0.2401], ["As", 0.6142, 0.875, 0.2401], ["As", 0.8858, 0.625, 0.2401], ["Al", 0.0, 0.25, 0.1921], ["In", 0.25, 0.0, 0.1921], ["Al", 0.0, 0.75, 0.1921], ["In", 0.25, 0.5, 0.1921], ["Al", 0.5, 0.25, 0.1921], ["In", 0.75, 0.0, 0.1921], ["Al", 0.5, 0.75, 0.1921], ["In", 0.75, 0.5, 0.1921], ["As", 0.1142, 0.125, 0.1441], ["As", 0.3858, 0.375, 0.1441], ["As", 0.1142, 0.625, 0.1441], ["As", 0.3858, 0.875, 0.1441], ["As", 0.6142, 0.125, 0.1441], ["As", 0.8858, 0.375, 0.1441], ["As", 0.6142, 0.625, 0.1441], ["As", 0.8858, 0.875, 0.1441], ["Al", 0.9956, 0.0049, 0.0987], ["In", 0.2469, 0.2583, 0.0948], ["Al", 0.9986, 0.5083, 0.0939], ["In", 0.249, 0.7502, 0.0952], ["Al", 0.4905, 0.011, 0.0964], ["In", 0.7353, 0.2648, 0.0954], ["Al", 0.5043, 0.5005, 0.0937], ["In", 0.7562, 0.7395, 0.0958], ["As", 0.1152, 0.39, 0.0452], ["As", 0.3903, 0.1437, 0.0435], ["As", 0.1067, 0.8809, 0.0508], ["As", 0.3818, 0.62, 0.0472], ["As", 0.6037, 0.3757, 0.0396], ["As", 0.8879, 0.1436, 0.0535], ["As", 0.6098, 0.8739, 0.0584], ["As", 0.8877, 0.6253, 0.0387], ["Al", 0.9865, 0.2726, 0.0], ["In", 0.1987, 0.0577, 0.0146], ["Al", 0.9855, 0.7835, 0.9957], ["In", 0.2818, 0.4704, 0.994], ["Al", 0.4868, 0.2502, 0.972], ["In", 0.7713, 0.9836, 0.0208], ["Al", 0.4761, 0.7745, 0.0078], ["In", 0.7646, 0.4717, 0.991], ["O", 0.1608, 0.4929, 0.6285], ["O", 0.4133, 0.2223, 0.7371], ["O", 0.7451, 0.2112, 0.8684], ["O", 0.5577, 0.4484, 0.5274], ["Ca", 0.6726, 0.7114, 0.5678], ["Hf", 0.6435, 0.8486, 0.9337], ["Ca", 0.607, 0.2579, 0.7245], ["O", 0.0814, 0.6672, 0.5876], ["O", 0.8702, 0.3963, 0.5878], ["O", 0.2101, 0.6021, 0.8556], ["O", 0.4011, 0.9611, 0.748], ["Hf", 0.4526, 0.8061, 0.8542], ["O", 0.6999, 0.3378, 0.7846], ["Hf", 0.9087, 0.9025, 0.9133], ["O", 0.5462, 0.8905, 0.8117], ["O", 0.0832, 0.6362, 0.4996], ["O", 0.0902, 0.1839, 0.978], ["O", 0.9962, 0.1906, 0.8029], ["O", 0.8967, 0.8548, 0.5014], ["O", 0.3002, 0.8741, 0.888], ["O", 0.0854, 0.4497, 0.8175], ["O", 0.9015, 0.9013, 0.9821], ["Hf", 0.4402, 0.152, 0.6078], ["O", 0.306, 0.4182, 0.6957], ["Hf", 0.7718, 0.2539, 0.6072], ["O", 0.683, 0.6074, 0.4987], ["O", 0.6248, 0.2433, 0.9476], ["Hf", 0.7137, 0.5231, 0.6589], ["O", 0.5047, 0.917, 0.9036], ["O", 0.4276, 0.06, 0.6619], ["O", 0.6752, 0.8741, 0.6995], ["O", 0.4947, 0.8569, 0.6353], ["O", 0.2925, 0.748, 0.5509], ["O", 0.5676, 0.7316, 0.9671], ["O", 0.744, 0.2885, 0.5397], ["Hf", 0.2054, 0.019, 0.5496], ["O", 0.6416, 0.0637, 0.5076], ["O", 0.3541, 0.933, 0.5128], ["O", 0.2857, 0.1758, 0.5486], ["O", 0.1901, 0.0142, 0.7973], ["O", 0.1087, 0.7971, 0.7516], ["O", 0.4191, 0.1432, 0.9347], ["Hf", 0.9284, 0.4174, 0.9034], ["Hf", 0.9411, 0.8049, 0.784], ["Hf", 0.9433, 0.5788, 0.7104], ["O", 0.482, 0.6699, 0.5887], ["O", 0.4687, 0.3883, 0.8768], ["Hf", 0.3494, 0.1053, 0.7787], ["O", 0.7983, 0.7661, 0.9316], ["Hf", 0.789, 0.6565, 0.8798], ["Hf", 0.2485, 0.621, 0.5918], ["O", 0.0933, 0.8896, 0.5322], ["O", 0.2168, 0.2341, 0.7798], ["Hf", 0.9903, 0.519, 0.6069], ["O", 0.022, 0.2744, 0.8892], ["O", 0.0777, 0.2405, 0.7121], ["O", 0.7429, 0.875, 0.5989], ["Hf", 0.7671, 0.4678, 0.5355], ["Hf", 0.0818, 0.1206, 0.9161], ["Hf", 0.4926, 0.6905, 0.6577], ["O", 0.0614, 0.0132, 0.6825], ["Hf", 0.0764, 0.0951, 0.7539], ["Hf", 0.9965, 0.737, 0.5373], ["O", 0.6784, 0.5122, 0.5918], ["O", 0.2578, 0.3734, 0.866], ["O", 0.8329, 0.1784, 0.7366], ["O", 0.2988, 0.9584, 0.6008], ["Hf", 0.4239, 0.8493, 0.5743], ["O", 0.8349, 0.991, 0.6739], ["O", 0.3887, 0.8829, 0.988], ["Hf", 0.1219, 0.6017, 0.7954], ["Hf", 0.2275, 0.0321, 0.6569], ["O", 0.6161, 0.0709, 0.7241], ["O", 0.9107, 0.406, 0.748], ["O", 0.9576, 0.972, 0.7616], ["O", 0.912, 0.204, 0.6408], ["O", 0.6274, 0.1465, 0.6112], ["Hf", 0.7946, 0.8113, 0.6584], ["O", 0.0521, 0.9639, 0.882], ["O", 0.4229, 0.1539, 0.8335], ["O", 0.4446, 0.641, 0.8628], ["O", 0.7507, 0.0615, 0.8028], ["O", 0.9065, 0.767, 0.7127], ["O", 0.4604, 0.3179, 0.6043], ["O", 0.2021, 0.0188, 0.9473], ["Hf", 0.3699, 0.2461, 0.8827], ["Hf", 0.9465, 0.0314, 0.6272], ["Hf", 0.7958, 0.4823, 0.7867], ["O", 0.4887, 0.0338, 0.5644], ["Hf", 0.3652, 0.9758, 0.9369], ["O", 0.3152, 0.816, 0.8097], ["O", 0.8845, 0.336, 0.9647], ["Hf", 0.4988, 0.4765, 0.5877], ["O", 0.5697, 0.8628, 0.5377], ["O", 0.8631, 0.8079, 0.8496], ["O", 0.7708, 0.503, 0.9205], ["O", 0.3177, 0.6545, 0.6501], ["Hf", 0.0609, 0.8279, 0.6874], ["O", 0.0752, 0.762, 0.8308], ["O", 0.8638, 0.6192, 0.6457], ["O", 0.3842, 0.3563, 0.9591], ["O", 0.7753, 0.8533, 0.7747], ["O", 0.7123, 0.5674, 0.833], ["Hf", 0.8217, 0.2208, 0.8078], ["O", 0.6426, 0.7698, 0.8724], ["O", 0.2691, 0.638, 0.751], ["O", 0.8787, 0.6135, 0.5533], ["O", 0.0903, 0.0977, 0.5058], ["O", 0.0388, 0.7592, 0.942], ["Hf", 0.7042, 0.9053, 0.8299], ["O", 0.9638, 0.4421, 0.6666], ["Hf", 0.3014, 0.8085, 0.7442], ["O", 0.5369, 0.5186, 0.6567], ["O", 0.8318, 0.0923, 0.5777], ["O", 0.3351, 0.4931, 0.5674], ["O", 0.859, 0.3859, 0.8399], ["Hf", 0.1251, 0.2956, 0.833], ["O", 0.2332, 0.8687, 0.6844], ["Hf", 0.3485, 0.5179, 0.8838], ["O", 0.2104, 0.164, 0.875], ["O", 0.9626, 0.8554, 0.6302], ["O", 0.9495, 0.5881, 0.8782], ["Hf", 0.1036, 0.6234, 0.9091], ["O", 0.8974, 0.4257, 0.4968], ["O", 0.1085, 0.0634, 0.6026], ["Ca", 0.9604, 0.2606, 0.5276], ["O", 0.7324, 0.342, 0.6644], ["O", 0.0951, 0.5195, 0.7361], ["Hf", 0.7409, 0.131, 0.9245], ["Ca", 0.6539, 0.3892, 0.8715], ["O", 0.0754, 0.4277, 0.5504], ["O", 0.6651, 0.6942, 0.6488], ["O", 0.2645, 0.5743, 0.9371], ["Hf", 0.2169, 0.5566, 0.6934], ["O", 0.9088, 0.0814, 0.9293], ["O", 0.0565, 0.4842, 0.9374], ["Hf", 0.2614, 0.2653, 0.7102], ["Hf", 0.7716, 0.004, 0.7359], ["Ca", 0.2335, 0.3407, 0.5902], ["O", 0.9388, 0.6259, 0.7799], ["O", 0.2353, 0.0873, 0.7204], ["Hf", 0.6718, 0.0115, 0.5706], ["O", 0.7534, 0.9713, 0.8904], ["O", 0.0782, 0.6625, 0.675], ["O", 0.6716, 0.005, 0.964], ["O", 0.2733, 0.204, 0.645], ["Hf", 0.9218, 0.2958, 0.6995], ["Hf", 0.1785, 0.892, 0.8426], ["O", 0.7627, 0.5502, 0.7225], ["O", 0.4522, 0.7718, 0.7136], ["Hf", 0.5159, 0.9448, 0.6984]]}, "structure_after_r2scan": {"lattice_angstrom": [[11.771, 0.0, 0.0], [0.0, 11.771, 0.0], [0.0, 0.0, 30.64]], "sites_fractional": [["Al", 0.0001, 0.9603, 0.4873], ["In", 0.2378, 0.2091, 0.4786], ["Al", 0.0276, 0.4866, 0.498], ["In", 0.2593, 0.7694, 0.4816], ["Al", 0.4991, 0.9773, 0.5003], ["In", 0.7034, 0.2054, 0.4762], ["Al", 0.5531, 0.5256, 0.4785], ["In", 0.766, 0.7503, 0.4599], ["As", 0.1195, 0.3666, 0.4388], ["As", 0.4029, 0.1139, 0.4371], ["As", 0.1177, 0.8707, 0.4288], ["As", 0.3963, 0.6282, 0.4387], ["As", 0.6156, 0.3699, 0.4291], ["As", 0.8841, 0.1134, 0.4386], ["As", 0.602, 0.8748, 0.4331], ["As", 0.9062, 0.6124, 0.4269], ["Al", 0.9951, 0.246, 0.3877], ["In", 0.2559, 0.0035, 0.3851], ["Al", 0.0006, 0.7485, 0.3817], ["In", 0.2539, 0.5002, 0.3885], ["Al", 0.4949, 0.2475, 0.3839], ["In", 0.7458, 0.9974, 0.3857], ["Al", 0.4999, 0.7489, 0.3839], ["In", 0.755, 0.5014, 0.3833], ["As", 0.1142, 0.125, 0.3362], ["As", 0.3858, 0.375, 0.3362], ["As", 0.1142, 0.625, 0.3362], ["As", 0.3858, 0.875, 0.3362], ["As", 0.6142, 0.125, 0.3362], ["As", 0.8858, 0.375, 0.3362], ["As", 0.6142, 0.625, 0.3362], ["As", 0.8858, 0.875, 0.3362], ["Al", 0.0, 0.0, 0.2881], ["In", 0.25, 0.25, 0.2881], ["Al", 0.0, 0.5, 0.2881], ["In", 0.25, 0.75, 0.2881], ["Al", 0.5, 0.0, 0.2881], ["In", 0.75, 0.25, 0.2881], ["Al", 0.5, 0.5, 0.2881], ["In", 0.75, 0.75, 0.2881], ["As", 0.1142, 0.375, 0.2401], ["As", 0.3858, 0.125, 0.2401], ["As", 0.1142, 0.875, 0.2401], ["As", 0.3858, 0.625, 0.2401], ["As", 0.6142, 0.375, 0.2401], ["As", 0.8858, 0.125, 0.2401], ["As", 0.6142, 0.875, 0.2401], ["As", 0.8858, 0.625, 0.2401], ["Al", 0.0, 0.25, 0.1921], ["In", 0.25, 0.0, 0.1921], ["Al", 0.0, 0.75, 0.1921], ["In", 0.25, 0.5, 0.1921], ["Al", 0.5, 0.25, 0.1921], ["In", 0.75, 0.0, 0.1921], ["Al", 0.5, 0.75, 0.1921], ["In", 0.75, 0.5, 0.1921], ["As", 0.1142, 0.125, 0.1441], ["As", 0.3858, 0.375, 0.1441], ["As", 0.1142, 0.625, 0.1441], ["As", 0.3858, 0.875, 0.1441], ["As", 0.6142, 0.125, 0.1441], ["As", 0.8858, 0.375, 0.1441], ["As", 0.6142, 0.625, 0.1441], ["As", 0.8858, 0.875, 0.1441], ["Al", 0.996, 0.0032, 0.0981], ["In", 0.2489, 0.2564, 0.0946], ["Al", 0.9999, 0.5062, 0.0937], ["In", 0.2497, 0.7485, 0.0954], ["Al", 0.4929, 0.0081, 0.0961], ["In", 0.7362, 0.2633, 0.0952], ["Al", 0.5046, 0.4986, 0.0935], ["In", 0.7575, 0.7376, 0.096], ["As", 0.1143, 0.3854, 0.0448], ["As", 0.3903, 0.1394, 0.0427], ["As", 0.1058, 0.8765, 0.0503], ["As", 0.3787, 0.6151, 0.0469], ["As", 0.6017, 0.3709, 0.0392], ["As", 0.8851, 0.139, 0.0525], ["As", 0.6078, 0.8674, 0.0579], ["As", 0.8879, 0.6226, 0.0386], ["Al", 0.9835, 0.2686, 0.9997], ["In", 0.1972, 0.0539, 0.0141], ["Al", 0.9847, 0.7796, 0.9955], ["In", 0.28, 0.4642, 0.993], ["Al", 0.4791, 0.2395, 0.971], ["In", 0.7678, 0.9777, 0.0195], ["Al", 0.4734, 0.7684, 0.0075], ["In", 0.7636, 0.4684, 0.9916], ["O", 0.1495, 0.4874, 0.6279], ["O", 0.3988, 0.2167, 0.7368], ["O", 0.736, 0.2037, 0.8681], ["O", 0.5448, 0.4459, 0.526], ["Ca", 0.6619, 0.7055, 0.5671], ["Hf", 0.6358, 0.8399, 0.9325], ["Ca", 0.5907, 0.2518, 0.7232], ["O", 0.0706, 0.6644, 0.5877], ["O", 0.8606, 0.3905, 0.5873], ["O", 0.2003, 0.594, 0.8542], ["O", 0.3871, 0.956, 0.7463], ["Hf", 0.4431, 0.7994, 0.8523], ["O", 0.6871, 0.3298, 0.7833], ["Hf", 0.9015, 0.8968, 0.9128], ["O", 0.5372, 0.8847, 0.8106], ["O", 0.0776, 0.6304, 0.5005], ["O", 0.086, 0.1791, 0.9772], ["O", 0.9842, 0.183, 0.8023], ["O", 0.8885, 0.8515, 0.5008], ["O", 0.2922, 0.8666, 0.8867], ["O", 0.0725, 0.4398, 0.8171], ["O", 0.8989, 0.8952, 0.9811], ["Hf", 0.426, 0.1447, 0.6051], ["O", 0.2932, 0.411, 0.6955], ["Hf", 0.76, 0.2482, 0.6062], ["O", 0.6761, 0.6025, 0.4981], ["O", 0.6173, 0.2354, 0.9468], ["Hf", 0.7011, 0.5167, 0.6579], ["O", 0.4968, 0.9074, 0.9025], ["O", 0.4216, 0.0584, 0.6608], ["O", 0.6624, 0.8686, 0.6989], ["O", 0.4841, 0.8519, 0.6343], ["O", 0.2813, 0.7464, 0.5514], ["O", 0.5621, 0.723, 0.9663], ["O", 0.7345, 0.2848, 0.5387], ["Hf", 0.1963, 0.0123, 0.5482], ["O", 0.6361, 0.0575, 0.506], ["O", 0.3461, 0.928, 0.5114], ["O", 0.2776, 0.1704, 0.5493], ["O", 0.1786, 0.0084, 0.797], ["O", 0.098, 0.7999, 0.7486], ["O", 0.4123, 0.1335, 0.9334], ["Hf", 0.9228, 0.411, 0.9024], ["Hf", 0.9309, 0.8001, 0.7822], ["Hf", 0.9303, 0.5709, 0.71], ["O", 0.4713, 0.6647, 0.5878], ["O", 0.4612, 0.38, 0.8758], ["Hf", 0.3367, 0.0988, 0.7778], ["O", 0.7922, 0.7597, 0.9305], ["Hf", 0.7845, 0.6502, 0.8787], ["Hf", 0.2367, 0.6162, 0.5911], ["O", 0.0843, 0.8842, 0.5312], ["O", 0.2032, 0.2254, 0.7786], ["Hf", 0.9791, 0.5146, 0.6065], ["O", 0.013, 0.2661, 0.8884], ["O", 0.0633, 0.2329, 0.7115], ["O", 0.7312, 0.87, 0.5984], ["Hf", 0.759, 0.4634, 0.5344], ["Hf", 0.075, 0.1134, 0.9162], ["Hf", 0.4803, 0.6852, 0.6564], ["O", 0.0483, 0.0057, 0.6812], ["Hf", 0.0636, 0.0879, 0.7532], ["Hf", 0.9872, 0.7316, 0.5369], ["O", 0.6676, 0.5043, 0.5908], ["O", 0.2517, 0.3658, 0.8624], ["O", 0.8203, 0.1723, 0.736], ["O", 0.2966, 0.9641, 0.5997], ["Hf", 0.4156, 0.8461, 0.5732], ["O", 0.8229, 0.9844, 0.6734], ["O", 0.3844, 0.8755, 0.9875], ["Hf", 0.1082, 0.5921, 0.7951], ["Hf", 0.2142, 0.0267, 0.6556], ["O", 0.6034, 0.0654, 0.7239], ["O", 0.8979, 0.4008, 0.7471], ["O", 0.9434, 0.9676, 0.7614], ["O", 0.8993, 0.197, 0.6405], ["O", 0.6163, 0.1425, 0.6092], ["Hf", 0.7818, 0.8054, 0.6579], ["O", 0.0455, 0.9562, 0.882], ["O", 0.4119, 0.1461, 0.8324], ["O", 0.4354, 0.6337, 0.8598], ["O", 0.739, 0.0543, 0.8023], ["O", 0.8959, 0.7619, 0.7114], ["O", 0.4447, 0.312, 0.6022], ["O", 0.1961, 0.0108, 0.9471], ["Hf", 0.3618, 0.2385, 0.8818], ["Hf", 0.9341, 0.0254, 0.6266], ["Hf", 0.7805, 0.4736, 0.7858], ["O", 0.4817, 0.0287, 0.5619], ["Hf", 0.3582, 0.966, 0.9362], ["O", 0.3059, 0.8109, 0.808], ["O", 0.8812, 0.3332, 0.9647], ["Hf", 0.4871, 0.4709, 0.5862], ["O", 0.5603, 0.8562, 0.5362], ["O", 0.8557, 0.8016, 0.8482], ["O", 0.7667, 0.4981, 0.92], ["O", 0.306, 0.6468, 0.6495], ["Hf", 0.0502, 0.8194, 0.6842], ["O", 0.0673, 0.7563, 0.8279], ["O", 0.8513, 0.6123, 0.6455], ["O", 0.3769, 0.3456, 0.9584], ["O", 0.7641, 0.8459, 0.7735], ["O", 0.7043, 0.5599, 0.8333], ["Hf", 0.81, 0.2135, 0.807], ["O", 0.6355, 0.7618, 0.8714], ["O", 0.2543, 0.6341, 0.75], ["O", 0.8688, 0.6086, 0.5533], ["O", 0.0845, 0.0935, 0.5048], ["O", 0.0354, 0.751, 0.9418], ["Hf", 0.6955, 0.8978, 0.8291], ["O", 0.952, 0.4354, 0.6659], ["Hf", 0.2875, 0.804, 0.7425], ["O", 0.525, 0.513, 0.6555], ["O", 0.8215, 0.0876, 0.5765], ["O", 0.3235, 0.4895, 0.5667], ["O", 0.8477, 0.3778, 0.8388], ["Hf", 0.1151, 0.2867, 0.8324], ["O", 0.2218, 0.8609, 0.6805], ["Hf", 0.341, 0.5101, 0.8812], ["O", 0.2021, 0.158, 0.8749], ["O", 0.9488, 0.8491, 0.6287], ["O", 0.9456, 0.5822, 0.8769], ["Hf", 0.099, 0.6155, 0.9088], ["O", 0.8905, 0.4213, 0.4966], ["O", 0.0969, 0.0516, 0.6014], ["Ca", 0.9531, 0.2582, 0.5289], ["O", 0.7211, 0.3361, 0.6637], ["O", 0.0833, 0.511, 0.7356], ["Hf", 0.7338, 0.1228, 0.9239], ["Ca", 0.6469, 0.3817, 0.8738], ["O", 0.0658, 0.4235, 0.5502], ["O", 0.6533, 0.6882, 0.648], ["O", 0.2614, 0.5664, 0.9353], ["Hf", 0.2048, 0.5495, 0.6929], ["O", 0.9015, 0.075, 0.9291], ["O", 0.0533, 0.4744, 0.9357], ["Hf", 0.2468, 0.2584, 0.7095], ["Hf", 0.7587, 0.998, 0.7353], ["Ca", 0.2257, 0.3361, 0.5902], ["O", 0.9289, 0.6208, 0.7786], ["O", 0.2224, 0.0796, 0.7193], ["Hf", 0.6627, 0.0072, 0.5691], ["O", 0.7459, 0.9646, 0.8895], ["O", 0.0654, 0.6529, 0.6744], ["O", 0.6652, 0.9957, 0.9632], ["O", 0.2588, 0.1976, 0.6448], ["Hf", 0.908, 0.2898, 0.6986], ["Hf", 0.1698, 0.8848, 0.8417], ["O", 0.7492, 0.5433, 0.7217], ["O", 0.438, 0.7662, 0.7121], ["Hf", 0.5035, 0.9404, 0.6974]]}, "definitions": "The barrier for holes is the channel's valence edge less the insulator's, and that for electrons is the insulator's conduction edge less the channel's. By our own rule, the glass's valence edge passes over one filled level for every 20 anions, which in oxides usually puts it 0.2 to 0.7 eV under the highest, and with nitrogen can put it further. Its conduction edge passes over up to as many empty levels that are spread over fewer than ten atoms.", "run_times": ["r²SCAN and HSE06 on the channel's crystal in our DFT code (8 atoms): 322 s on 16 vCPUs (Intel Xeon).", "melt, quench and vibrations of the glass with PET-MAD, 6 runs (99 atoms): 1,165 to 2,119 s each on 4 vCPUs (AMD EPYC, Intel Xeon).", "r²SCAN relaxation of the glass in our DFT code, 6 runs (99 atoms): 106 to 568 s each on 16 vCPUs (AMD EPYC, Intel Xeon).", "levels of the glass in our DFT code, once with HSE06 and twice with dielectric-dependent PBE0, 6 runs (99 atoms): 459 to 1,024 s each on 16 vCPUs (AMD EPYC, Intel Xeon).", "melt and quench of the insulator on the channel with PET-MAD, 10 runs (239 atoms): 712 to 2,001 s each on 16 vCPUs (AMD EPYC, Intel Xeon).", "r²SCAN relaxation of the stack in our DFT code, 10 runs (239 atoms): 328 to 1,523 s each on 16 vCPUs (AMD EPYC, Intel Xeon)."]}